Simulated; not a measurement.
{"material": "amorphous Al₀.₇Tm₀.₃O₁.₅ on monolayer WSe₂", "family": "amorphous insulators on monolayer channels", "design": {"channel": "WSe2", "host": "Al", "guest": "Tm", "share": 0.3, "nitrogen": 0}, "what": "one periodic stack of amorphous Al₀.₇Tm₀.₃O₁.₅ and monolayer WSe₂, with two interfaces", "formula": "Al38Tm16W12H8O85Se24", "method": "A stack is periodic, with one perfect trigonal prismatic sheet of 12 formula units between the two faces of a film of the insulator. The film was melted and quenched alone by the learned potential PET-MAD, with every mass set to 25 u, and four hydrogens on each face, which extra anions balance (two H₂O in an oxide). Restraints kept it within 21 Å, the anions apart, and each hydrogen on an anion near its face. That potential, with D3's dispersion, laid the sheet on the film and set the stack's height. Then r²SCAN+rVV10 relaxed its atoms for up to about eight steps at Γ, and r²SCAN at one other k-point lined up the sheet and the film's middle by the potentials at their atoms. The insulator's edges are medians over 6 cells of the glass alone, which PET-MAD quenched and r²SCAN relaxed. They are from PBE0 with 1/ε∞ of exact exchange, in one snapshot of PET-MAD's zero-point and 300 K vibrations. The sheet is cut from the 2H crystal, as r²SCAN+rVV10 relaxes that. Its edges are the free sheet's in HSE06, each moved as spin–orbit coupling moves r²SCAN's. The code is our DFT code, but for the crystal, the spin–orbit shifts and the glass's ε∞, which are VASP's.", "check_against_measurements": {"summary": "This method failed its check, against 20 barriers for holes by photoemission on MoS₂ and WS₂ of one or more layers. A change of insulator was 1.31 eV off (root mean square), where 0.5 was allowed and predicting no change gives 1.28. The values were 1.0 eV off, and the worst, one each of TiO₂ and ZnO, 2.5 eV. Three changes of channel on silica were 0.95 eV off, against 0.57. Six conduction edges by internal photoemission were from 0.4 eV too low to 1.4 eV too high. These figures are from before hydrogen was tethered to the anions in the melt. The channel's gap, which the barrier for electrons subtracts, is unchecked, as are the density, the permittivity and the bonds.", "properties": {}}, "known_limit": "Where our DFT code holds a lanthanide's 4f shell in the core, it uses pslibrary's PAW files with an added f projector. That projector was set by agreement with VASP, so a repeat in VASP isn't wholly independent.", "caveats": ["The barriers rest on the dipoles of the film's faces, which the potential and the assumed amount of hydrogen set, and the standard errors leave that out. The potential feels no long-range field, and nothing keeps a film unpolarised. So a stack's barriers are for the film's middle, between faces whose own can differ by 2 eV. An insulator that is grown on a sheet may meet it quite differently, and its screening of the sheet's gap isn't included.", "A stack has a gap if r²SCAN gives it over 0.3 eV at its one k-point. The others are averaged in, and the mean is unsound if they are the majority.", "The learned potential treated Tm as Lu. DFT has Tm with its 4f shell in the core, so the edges leave out any 4f levels.", "By our own rule, a cell is partly crystallised if its cations' strongest Bragg peak is over half a perfect crystal's. Glassy ones have 0.15 to 0.4 of it, and some lie between.", "The hybrid's gaps of these glasses can miss those of real films by about 2 eV either way. Silica's is 9.9 eV against a measured 8.9 (Afanas'ev and Stesmans, 2000).", "The quick quench leaves defects in some films, such as molecules of water, or silicon with under four anions."], "this_stack": {"electron_barrier_ev": 0.784, "hole_barrier_ev": 4.004, "r2scan_gap_at_one_k_point_ev": 2.29}, "mean_of_all_stacks": {"electron_barrier_ev": 1.728, "hole_barrier_ev": 3.062, "percent_with_a_gap": 100.0}, "partly_crystallised": false, "strongest_bragg_peak_of_the_cations": 0.245, "closest_pair_across_without_hydrogen": {"atoms": "Se–O", "angstrom": 3.07}, "hydrogens_on_no_anion": 0, "oxygens_with_two_or_more_hydrogens": 0, "quench_ps": 15.0, "structure_from_learned_potential": {"lattice_angstrom": [[11.424, 0.0, 0.0], [-5.712, 9.894, 0.0], [0.0, 0.0, 26.422]], "sites_fractional": [["W", 0.1748, 0.6588, 0.0626], ["Se", 0.842, 0.3249, 1.0], ["Se", 0.8411, 0.3261, 0.1256], ["W", 0.3413, 0.992, 0.0627], ["Se", 0.0083, 0.6591, 0.9996], ["Se", 0.0079, 0.6582, 0.1256], ["W", 0.1752, 0.1584, 0.0636], ["Se", 0.8427, 0.8275, 0.0004], ["Se", 0.8407, 0.8246, 0.1255], ["W", 0.3417, 0.4915, 0.0622], ["Se", 0.0094, 0.1595, 0.001], ["Se", 0.0083, 0.1593, 0.1264], ["W", 0.5083, 0.8258, 0.0623], ["Se", 0.1749, 0.4919, 0.9996], ["Se", 0.1769, 0.4936, 0.1257], ["W", 0.508, 0.3247, 0.0626], ["Se", 0.1745, 0.9924, 1.0], ["Se", 0.1748, 0.9913, 0.1262], ["W", 0.6756, 0.658, 0.0617], ["Se", 0.3402, 0.3233, 0.0001], ["Se", 0.3423, 0.3262, 0.1257], ["W", 0.8416, 0.993, 0.0633], ["Se", 0.5083, 0.6587, 0.999], ["Se", 0.5099, 0.6583, 0.1235], ["W", 0.6742, 0.1586, 0.0628], ["Se", 0.3414, 0.8255, 0.9995], ["Se", 0.3416, 0.825, 0.1254], ["W", 0.8412, 0.4922, 0.0624], ["Se", 0.5079, 0.1581, 0.9995], ["Se", 0.5075, 0.1584, 0.1256], ["W", 0.0086, 0.8254, 0.0629], ["Se", 0.6746, 0.491, 0.999], ["Se", 0.6745, 0.4922, 0.1253], ["W", 0.009, 0.3263, 0.0632], ["Se", 0.6757, 0.9928, 0.9999], ["Se", 0.6737, 0.9916, 0.1259], ["Al", 0.1328, 0.4011, 0.5733], ["O", 0.3034, 0.3628, 0.3439], ["O", 0.4634, 0.8812, 0.2899], ["O", 0.4325, 0.7468, 0.4265], ["O", 0.7378, 0.3562, 0.3272], ["Al", 0.2338, 0.1898, 0.545], ["Al", 0.8291, 0.1488, 0.7514], ["Tm", 0.1552, 0.6911, 0.5294], ["Tm", 0.0394, 0.6859, 0.7303], ["Al", 0.3731, 0.4867, 0.6423], ["Al", 0.6102, 0.2263, 0.2909], ["O", 0.4347, 0.6295, 0.3313], ["O", 0.1871, 0.5254, 0.3919], ["Al", 0.6269, 0.6397, 0.5602], ["O", 0.0093, 0.6354, 0.3626], ["O", 0.2025, 0.6268, 0.2898], ["O", 0.3928, 0.6387, 0.6663], ["Al", 0.3702, 0.4163, 0.8242], ["O", 0.6611, 0.5097, 0.5861], ["O", 0.4921, 0.1096, 0.3373], ["Tm", 0.5549, 0.2937, 0.5728], ["O", 0.9713, 0.3438, 0.6056], ["O", 0.8605, 0.0572, 0.899], ["O", 0.9272, 0.4881, 0.6867], ["O", 0.1935, 0.2562, 0.4323], ["Al", 0.8106, 0.547, 0.5395], ["O", 0.6723, 0.1984, 0.4265], ["O", 0.7063, 0.1459, 0.2808], ["Tm", 0.0834, 0.8723, 0.3489], ["O", 0.6972, 0.778, 0.4221], ["O", 0.9095, 0.5838, 0.597], ["O", 0.4513, 0.7138, 0.7681], ["O", 0.1525, 0.7093, 0.4482], ["O", 0.2504, 0.2691, 0.7894], ["O", 0.9549, 0.5882, 0.5015], ["O", 0.461, 0.9669, 0.6117], ["Al", 0.803, 0.7186, 0.4508], ["O", 0.63, 0.6577, 0.7042], ["O", 0.8719, 0.0694, 0.7042], ["O", 0.757, 0.6601, 0.513], ["Al", 0.5091, 0.1582, 0.4025], ["O", 0.3265, 0.1326, 0.5883], ["O", 0.6837, 0.4569, 0.7064], ["Tm", 0.6548, 0.0687, 0.6448], ["Al", 0.1599, 0.6338, 0.351], ["O", 0.2461, 0.4792, 0.812], ["Al", 0.3612, 0.9413, 0.318], ["O", 0.724, 0.762, 0.6075], ["O", 0.46, 0.2699, 0.4178], ["Tm", 0.0553, 0.3239, 0.4548], ["Al", 0.1279, 0.325, 0.7821], ["O", 0.21, 0.8187, 0.6876], ["O", 0.145, 0.8843, 0.8556], ["Al", 0.5263, 0.731, 0.7082], ["Tm", 0.8078, 0.2291, 0.3611], ["Al", 0.3646, 0.9919, 0.5622], ["Al", 0.3854, 0.5121, 0.5147], ["O", 0.6506, 0.9635, 0.4872], ["O", 0.4486, 0.5299, 0.582], ["Tm", 0.0133, 0.199, 0.6441], ["O", 0.2066, 0.8519, 0.5824], ["O", 0.4054, 0.3924, 0.6921], ["O", 0.1592, 0.5866, 0.6001], ["O", 0.2744, 0.815, 0.3664], ["Al", 0.8228, 0.0697, 0.5161], ["Tm", 0.8969, 0.9941, 0.3882], ["O", 0.791, 0.0516, 0.5909], ["Al", 0.0077, 0.9923, 0.4871], ["Al", 0.3662, 0.3289, 0.4447], ["Al", 0.881, 0.07, 0.8354], ["O", 0.2122, 0.3706, 0.6251], ["O", 0.5114, 0.1179, 0.5286], ["Tm", 0.152, 0.9476, 0.6412], ["Al", 0.56, 0.491, 0.73], ["Al", 0.75, 0.3535, 0.6894], ["O", 0.4086, 0.5032, 0.4428], ["O", 0.3807, 0.4217, 0.8886], ["O", 0.5166, 0.4758, 0.7914], ["O", 0.96, 0.8692, 0.4388], ["Tm", 0.9676, 0.9472, 0.7289], ["Al", 0.9913, 0.8622, 0.8355], ["O", 0.7251, 0.985, 0.3498], ["O", 0.9936, 0.2295, 0.3721], ["O", 0.2144, 0.4898, 0.5155], ["Tm", 0.6666, 0.7515, 0.3352], ["O", 0.9376, 0.0913, 0.46], ["O", 0.0883, 0.0603, 0.3556], ["Al", 0.3709, 0.6993, 0.2802], ["O", 0.8659, 0.7866, 0.3371], ["O", 0.1007, 0.2323, 0.5501], ["Al", 0.5222, 0.0082, 0.4867], ["Al", 0.6449, 0.9764, 0.2906], ["O", 0.9649, 0.7845, 0.7751], ["O", 0.3656, 0.8606, 0.5088], ["Al", 0.7829, 0.3148, 0.4734], ["Al", 0.2477, 0.8425, 0.8249], ["O", 0.4431, 0.6819, 0.2257], ["O", 0.7314, 0.0278, 0.799], ["Al", 0.5807, 0.7931, 0.4629], ["O", 0.7119, 0.3782, 0.516], ["O", 0.9586, 0.2332, 0.8002], ["Al", 0.1551, 0.2329, 0.3666], ["O", 0.6754, 0.853, 0.2627], ["O", 0.1647, 0.0436, 0.5094], ["Tm", 0.525, 0.9239, 0.7821], ["Tm", 0.7786, 0.6316, 0.6513], ["O", 0.6661, 0.2654, 0.6331], ["O", 0.2246, 0.9425, 0.2933], ["O", 0.1807, 0.0837, 0.7058], ["Al", 0.3576, 0.5786, 0.3955], ["O", 0.3654, 0.9771, 0.7825], ["Tm", 0.3199, 0.7712, 0.6396], ["O", 0.869, 0.9365, 0.5291], ["Al", 0.9752, 0.5892, 0.4336], ["O", 0.8659, 0.8005, 0.8813], ["Al", 0.2557, 0.2555, 0.7216], ["O", 0.6079, 0.5448, 0.3264], ["O", 0.4219, 0.4471, 0.2431], ["O", 0.1703, 0.683, 0.7881], ["Al", 0.3035, 0.652, 0.805], ["O", 0.563, 0.9012, 0.7001], ["O", 0.7386, 0.2116, 0.7203], ["O", 0.4326, 0.9973, 0.4306], ["O", 0.9974, 0.0052, 0.6268], ["O", 0.8636, 0.2388, 0.5041], ["O", 0.5268, 0.2646, 0.2457], ["O", 0.3757, 0.8041, 0.8428], ["O", 0.3726, 0.3373, 0.5141], ["O", 0.9703, 0.9979, 0.8088], ["O", 0.8146, 0.5883, 0.4211], ["O", 0.9176, 0.4081, 0.4279], ["O", 0.1249, 0.2996, 0.7165], ["O", 0.9638, 0.7924, 0.6775], ["Al", 0.3217, 0.8196, 0.4325], ["O", 0.536, 0.682, 0.5135], ["Tm", 0.7949, 0.5581, 0.3432], ["Al", 0.4376, 0.4709, 0.308], ["Al", 0.9871, 0.4992, 0.6234], ["Al", 0.8442, 0.9275, 0.5939], ["H", 0.433, 0.1983, 0.2407], ["H", 0.471, 0.4048, 0.2302], ["H", 0.6006, 0.7905, 0.2393], ["H", 0.4336, 0.5921, 0.2213], ["H", 0.329, 0.0153, 0.7591], ["H", 0.8592, 0.9763, 0.9107], ["H", 0.8643, 0.7379, 0.9059], ["H", 0.4634, 0.4355, 0.9033]]}, "structure_after_r2scan": {"lattice_angstrom": [[11.424, 0.0, 0.0], [-5.712, 9.894, 0.0], [0.0, 0.0, 26.422]], "sites_fractional": [["W", 0.2238, 0.6248, 0.0642], ["Se", 0.8909, 0.2917, 0.0011], ["Se", 0.8908, 0.2917, 0.1277], ["W", 0.3899, 0.9585, 0.0637], ["Se", 0.0572, 0.6246, 0.001], ["Se", 0.0574, 0.6251, 0.1275], ["W", 0.2232, 0.1237, 0.0643], ["Se", 0.8907, 0.7919, 0.0012], ["Se", 0.8906, 0.7913, 0.1274], ["W", 0.3901, 0.4585, 0.0642], ["Se", 0.0576, 0.1253, 0.0012], ["Se", 0.0573, 0.1249, 0.1277], ["W", 0.5565, 0.7912, 0.0644], ["Se", 0.2236, 0.4583, 0.0009], ["Se", 0.2241, 0.4589, 0.1278], ["W", 0.5581, 0.2918, 0.0644], ["Se", 0.2233, 0.9581, 0.0005], ["Se", 0.224, 0.9579, 0.1276], ["W", 0.724, 0.6245, 0.064], ["Se", 0.3908, 0.2912, 0.0016], ["Se", 0.39, 0.2912, 0.1271], ["W", 0.8904, 0.9585, 0.0645], ["Se", 0.5569, 0.6248, 0.0009], ["Se", 0.558, 0.6246, 0.127], ["W", 0.7244, 0.1251, 0.0644], ["Se", 0.3902, 0.7913, 0.0008], ["Se", 0.3898, 0.793, 0.127], ["W", 0.8906, 0.4581, 0.0644], ["Se", 0.5581, 0.1254, 0.001], ["Se", 0.5568, 0.1241, 0.1274], ["W", 0.0577, 0.7918, 0.0642], ["Se", 0.7242, 0.458, 0.0009], ["Se", 0.7243, 0.4586, 0.1276], ["W", 0.0576, 0.2921, 0.0644], ["Se", 0.723, 0.9576, 0.0015], ["Se", 0.7233, 0.9578, 0.1277], ["Al", 0.1201, 0.4191, 0.5742], ["O", 0.2949, 0.393, 0.3518], ["O", 0.4575, 0.8928, 0.2887], ["O", 0.4266, 0.7545, 0.4222], ["O", 0.7181, 0.3619, 0.3323], ["Al", 0.2169, 0.2131, 0.5504], ["Al", 0.8098, 0.1529, 0.7514], ["Tm", 0.1307, 0.6873, 0.5294], ["Tm", 0.0286, 0.7028, 0.7261], ["Al", 0.3602, 0.4899, 0.6424], ["Al", 0.6026, 0.2367, 0.2912], ["O", 0.4265, 0.6416, 0.3296], ["O", 0.176, 0.5437, 0.3925], ["Al", 0.6172, 0.6467, 0.56], ["O", 0.0005, 0.6412, 0.3588], ["O", 0.2024, 0.6433, 0.2869], ["O", 0.3726, 0.6343, 0.6712], ["Al", 0.3518, 0.4155, 0.8244], ["O", 0.648, 0.5117, 0.5865], ["O", 0.478, 0.1168, 0.3362], ["Tm", 0.5243, 0.2862, 0.575], ["O", 0.9539, 0.355, 0.6051], ["O", 0.8856, 0.1152, 0.8961], ["O", 0.9, 0.501, 0.6826], ["O", 0.18, 0.2612, 0.4352], ["Al", 0.7878, 0.5407, 0.5386], ["O", 0.6531, 0.2106, 0.431], ["O", 0.7014, 0.1593, 0.2831], ["Tm", 0.0758, 0.8805, 0.3541], ["O", 0.6924, 0.7918, 0.424], ["O", 0.9096, 0.6019, 0.5891], ["O", 0.4363, 0.7168, 0.7721], ["O", 0.1287, 0.7283, 0.4491], ["O", 0.2377, 0.2724, 0.7867], ["O", 0.9233, 0.5392, 0.4968], ["O", 0.4734, 0.9379, 0.6061], ["Al", 0.7983, 0.7317, 0.4514], ["O", 0.6162, 0.6639, 0.7052], ["O", 0.8403, 0.0773, 0.6982], ["O", 0.7517, 0.665, 0.5128], ["Al", 0.4886, 0.1668, 0.4005], ["O", 0.3082, 0.1814, 0.5992], ["O", 0.6621, 0.4589, 0.7063], ["Tm", 0.6495, 0.0687, 0.6482], ["Al", 0.1555, 0.6476, 0.3477], ["O", 0.2281, 0.4794, 0.8103], ["Al", 0.3494, 0.9457, 0.3173], ["O", 0.7138, 0.7682, 0.6077], ["O", 0.4391, 0.277, 0.417], ["Tm", 0.0431, 0.3292, 0.4584], ["Al", 0.1119, 0.3236, 0.7801], ["O", 0.2022, 0.8394, 0.6851], ["O", 0.1144, 0.8795, 0.8525], ["Al", 0.508, 0.7317, 0.712], ["Tm", 0.7995, 0.2391, 0.3631], ["Al", 0.3845, 0.9457, 0.5533], ["Al", 0.3743, 0.5293, 0.5152], ["O", 0.6426, 0.9781, 0.4848], ["O", 0.4392, 0.5456, 0.5828], ["Tm", 0.9966, 0.2092, 0.6412], ["O", 0.2212, 0.8639, 0.5808], ["O", 0.3911, 0.3979, 0.6924], ["O", 0.1454, 0.593, 0.603], ["O", 0.267, 0.8246, 0.3678], ["Al", 0.8119, 0.08, 0.5166], ["Tm", 0.8916, 0.006, 0.3889], ["O", 0.7851, 0.0636, 0.59], ["Al", 0.9971, 0.0031, 0.4903], ["Al", 0.353, 0.3407, 0.4474], ["Al", 0.8728, 0.0766, 0.8336], ["O", 0.1993, 0.3777, 0.6227], ["O", 0.4953, 0.1074, 0.5299], ["Tm", 0.154, 0.9721, 0.6324], ["Al", 0.5435, 0.4966, 0.7314], ["Al", 0.7256, 0.3544, 0.6894], ["O", 0.3924, 0.5129, 0.4445], ["O", 0.3427, 0.4048, 0.8885], ["O", 0.5011, 0.481, 0.7929], ["O", 0.9567, 0.8832, 0.4412], ["Tm", 0.9547, 0.9585, 0.7207], ["Al", 0.9723, 0.8769, 0.8289], ["O", 0.7148, 0.9982, 0.3529], ["O", 0.9849, 0.2358, 0.3733], ["O", 0.2019, 0.5094, 0.5167], ["Tm", 0.6539, 0.7632, 0.3393], ["O", 0.9279, 0.1015, 0.4617], ["O", 0.0877, 0.0738, 0.3578], ["Al", 0.3703, 0.7113, 0.2768], ["O", 0.8562, 0.7998, 0.3408], ["O", 0.079, 0.2523, 0.5461], ["Al", 0.5599, 0.0723, 0.4752], ["Al", 0.6391, 0.9897, 0.2923], ["O", 0.9471, 0.7971, 0.7689], ["O", 0.3432, 0.827, 0.5045], ["Al", 0.7898, 0.3524, 0.4754], ["Al", 0.2245, 0.8427, 0.8246], ["O", 0.4503, 0.69, 0.2253], ["O", 0.7183, 0.0281, 0.7987], ["Al", 0.5685, 0.8052, 0.4625], ["O", 0.6791, 0.3737, 0.5155], ["O", 0.942, 0.2405, 0.7965], ["Al", 0.1483, 0.2453, 0.369], ["O", 0.6765, 0.8698, 0.2665], ["O", 0.1417, 0.0527, 0.5231], ["Tm", 0.5069, 0.9263, 0.7865], ["Tm", 0.7639, 0.6356, 0.6517], ["O", 0.6411, 0.2577, 0.6344], ["O", 0.2074, 0.9412, 0.2955], ["O", 0.17, 0.0858, 0.703], ["Al", 0.3426, 0.5793, 0.3932], ["O", 0.3471, 0.9801, 0.7841], ["Tm", 0.3107, 0.7742, 0.644], ["O", 0.8501, 0.9397, 0.5283], ["Al", 0.9671, 0.591, 0.4286], ["O", 0.8359, 0.839, 0.8682], ["Al", 0.2422, 0.2558, 0.7194], ["O", 0.5967, 0.5556, 0.3284], ["O", 0.3991, 0.4384, 0.2472], ["O", 0.1545, 0.688, 0.7845], ["Al", 0.2827, 0.6522, 0.8059], ["O", 0.5375, 0.9004, 0.7034], ["O", 0.7191, 0.2193, 0.723], ["O", 0.4205, 0.0079, 0.4327], ["O", 0.9838, 0.0165, 0.6269], ["O", 0.8441, 0.2464, 0.5019], ["O", 0.5379, 0.2876, 0.2434], ["O", 0.3496, 0.8025, 0.8444], ["O", 0.3562, 0.3513, 0.5157], ["O", 0.9678, 0.0195, 0.8001], ["O", 0.8126, 0.6029, 0.4204], ["O", 0.9038, 0.4077, 0.4203], ["O", 0.1058, 0.2926, 0.7141], ["O", 0.9534, 0.8008, 0.6709], ["Al", 0.3122, 0.824, 0.4352], ["O", 0.5316, 0.6934, 0.5128], ["Tm", 0.7858, 0.5699, 0.3416], ["Al", 0.4265, 0.4818, 0.3098], ["Al", 0.9697, 0.5095, 0.622], ["Al", 0.8315, 0.9338, 0.5933], ["H", 0.4986, 0.2347, 0.2134], ["H", 0.4443, 0.3909, 0.2355], ["H", 0.6119, 0.8078, 0.2406], ["H", 0.4353, 0.5987, 0.2203], ["H", 0.3141, 0.0213, 0.7606], ["H", 0.8803, 0.0449, 0.9177], ["H", 0.8126, 0.7827, 0.8977], ["H", 0.4009, 0.3861, 0.9088]]}, "definitions": "The barrier for holes is the channel's valence edge less the insulator's, and that for electrons is the insulator's conduction edge less the channel's. By our own rule, the glass's valence edge passes over one filled level for every 20 anions, which in oxides usually puts it 0.2 to 0.7 eV under the highest, and with nitrogen can put it further. Its conduction edge passes over up to as many empty levels that are spread over fewer than ten atoms.", "run_times": ["r²SCAN and HSE06 on the channel in our DFT code, 2 runs (3 to 12 atoms): 24 to 45 s each on 16 vCPUs (AMD EPYC, Intel Xeon).", "melt, quench and vibrations of the glass with PET-MAD, 6 runs (115 atoms): 1,409 to 2,331 s each on 4 vCPUs (AMD EPYC, Intel Xeon).", "r²SCAN relaxation of the glass in our DFT code, 6 runs (115 atoms): 147 to 387 s each on 16 vCPUs (AMD EPYC).", "levels of the glass in our DFT code, once with HSE06 and twice with dielectric-dependent PBE0, 6 runs (115 atoms): 240 to 818 s each on 16 vCPUs (AMD EPYC, Intel Xeon).", "melt and quench of the film with PET-MAD, 16 runs (147 atoms): 2,008 to 3,224 s each on 4 vCPUs (AMD EPYC).", "relaxation of the sheet on the film with PET-MAD and D3, 16 runs (183 atoms): 405 to 736 s each on 4 vCPUs (AMD EPYC, Intel Xeon).", "r²SCAN+rVV10 relaxation of the stack in our DFT code, 16 runs (183 atoms): 72 to 157 s each on 16 vCPUs (AMD EPYC)."]}